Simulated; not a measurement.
{"material": "Mo₃Si on CdZnTe₂(001)", "family": "semiconductors under one contact", "design": {"semiconductor": "CdZnTe2", "face": "(001)", "contact": "Mo3Si"}, "name": "Mo₃Si on CdZnTe₂(001)", "semiconductor": "CdZnTe2", "semiconductor_face": "(001)", "contact": "Mo3Si", "contact_structure": "A15", "contact_space_group": "Pm-3n", "spin": "none, so any magnetic order is left out", "terminating_element": null, "segregated_element": null, "method": "Periodic cells of alternating semiconductor and contact, each with two interfaces and its own orientation of the contact, which takes the strain. The learned potential PET-MAD chose each cell's endings and arrangement. Our DFT code then relaxed all but the semiconductor's middle in r²SCAN (PAW, 480 eV). A barrier joins r²SCAN's Fermi level to the bulk's HSE06 band edges through the electrostatic potential in that middle, with spin–orbit coupling in the valence edge. It and the interface energy are means of the cell's two interfaces. The interface energy is against the bulk semiconductor and the strained contact, whose strain energy is the learned potential's, at the chemical potentials given, which are in the middle of any range that is left free, and against the pure element for any added atoms. That with no reservoir has each cell at the potentials that favour it least, of those that the two crystals allow with the difference between the two mixed elements held as given. A relaxation has settled once its forces are under 0.12 eV/Å and the next step promises under 0.03 eV, or once they are under 0.35 eV/Å and two steps have gained under 0.03 eV.", "check_against_measurements": {"summary": "The calculated electron barriers were compared with 84 published values, for cleanly laid metals and a few silicides on 16 semiconductors, and their difference between two semiconductors under one contact was 0.42 eV off (root mean square), or 0.38 eV without two partly finished cases. Diamond, SiC, GaN and ZnO were then set aside, as their barriers had been 0.6 to 1.2 eV off in separate checks of changing the contact, and on the other eleven it was 0.30 eV off, against 0.58 eV for predicting none, with barriers that were 0.16 eV too low on average, and nearly 0.4 eV on ZnS, ZnTe and CdTe. The difference between two contacts on one III–V crystal was worse than predicting none, and so was that between two nitrides or other such compounds on Si or Ge. On Ge, counting a later comparison, six of the seven contacts that were calculated under 0.35 eV measure 0.49 to 0.60. The ordered alloys, InAs, GaSb, AlSb, AlP, BP, BAs, BeTe, CdSe, the polar faces of CdS, compound contacts on any of these but Si and Ge, hole barriers, interface energies and the effect of changing the face are unchecked.", "properties": {"electron barrier": {"bar": "missed, with an error in a change of 0.42 eV, against a bar of 0.40 and 1.50 for predicting no change, once two partly finished cases are counted", "least_change_taken_as_resolved": "0.45 eV"}}, "failed": {"a barrier's change between two contacts on one III–V crystal": "an error in a change of 0.22 eV, against a bar of 0.40 and 0.17 for predicting no change", "a barrier's change between two nitrides or other such compounds on Si or Ge": "an error in a change of 0.36 eV, against a bar of 0.40 and 0.26 for predicting no change"}}, "notes": ["with one cell, the barrier is that of the arrangement found, and another search could give a different one", "every interface is clean and at 0 K; the search lets the outer 3 to 4 Å of each crystal mix, which for a reactive metal can take up most or all of the contact, as that may be only 11 Å thick", "the search is short and can miss the lowest arrangement, and the barriers have no image lowering or band bending", "the k-mesh is shifted to leave out the zone's centre, so states at a band's very edge aren't sampled; a negative barrier means that the Fermi level lies in the band, and its size is rough", "VASP supplied the band edges' small steps from the k-mesh to the true extrema, and the spin–orbit shift", "the two mixed elements' chemical potentials differ as the energies of formation of CdTe and ZnTe do, or as nearly as the contact allows", "CdZnTe₂ is an ordered crystal, which stands for the alloy with equal parts", "a parent compound's calculated gap is 0.2 to 0.4 eV too narrow, so this crystal's is probably narrower than the real alloy's"], "caution": "Some of these results are doubtful; see the notes after them.", "electron_barrier_eV": 0.93, "hole_barrier_eV": 0.54, "hse06_band_gap_eV": 1.48, "interface_energy_J_per_m2": 1.77, "interface_energy_with_no_reservoir_J_per_m2": 2.15, "values_are": "means over the cells", "cells_without_a_result": 0, "barrier_standard_error_eV": 0.16, "barrier_standard_error_is": "from the difference between a cell's two interfaces", "chemical_potentials_against_the_elements_eV": {"Cd": -0.56, "Zn": -0.56, "Te": -0.56, "Mo": -0.22, "Si": -0.66}, "cells": [{"contact_face": "(100)", "contact_strains_percent": [2.3, 2.3], "area_angstrom2": 99.8, "formula": "Cd19Mo80Si28Te47Zn21", "electron_barrier_eV": 0.93, "hole_barrier_eV": 0.54, "interface_energy_J_per_m2": 1.77, "rough_electron_barriers_at_the_semiconductors_upper_and_lower_faces_from_the_field_in_its_middle_eV": [0.77, 1.1], "depth_of_the_deepest_atom_whose_bonding_differs_from_the_bulks_angstrom": 3.5, "k_mesh": [4, 4, 1], "largest_force_eV_per_angstrom": 0.052, "relaxation_settled": true, "thickest_mixed_layer_angstrom": 0.0, "contact_atoms": 108, "contact_atoms_over_3.6_angstrom_from_the_semiconductors": 76, "structure_from_the_learned_potential": {"lattice_angstrom": [[4.468, 8.936, 0.0], [-8.936, 4.468, 0.0], [-1.724, 4.252, 44.314]], "species": ["Mo", "Mo", "Mo", "Mo", "Mo", "Si", "Mo", "Si", "Mo", "Mo", "Si", "Si", "Mo", "Mo", "Mo", "Mo", "Si", "Si", "Mo", "Mo", "Si", "Mo", "Mo", "Si", "Mo", "Mo", "Mo", "Mo", "Te", "Te", "Te", "Te", "Te", "Te", "Cd", "Cd", "Cd", "Cd", "Te", "Te", "Te", "Te", "Te", "Zn", "Zn", "Zn", "Zn", "Zn", "Te", "Te", "Te", "Te", "Te", "Cd", "Cd", "Cd", "Cd", "Cd", "Te", "Te", "Te", "Te", "Te", "Zn", "Zn", "Zn", "Zn", "Zn", "Te", "Te", "Te", "Te", "Te", "Cd", "Cd", "Cd", "Cd", "Cd", "Te", "Te", "Te", "Te", "Te", "Zn", "Zn", "Zn", "Zn", "Zn", "Te", "Te", "Te", "Te", "Te", "Cd", "Cd", "Cd", "Cd", "Cd", "Te", "Te", "Te", "Te", "Te", "Zn", "Zn", "Zn", "Te", "Te", "Te", "Te", "Zn", "Te", "Te", "Zn", "Zn", "Mo", "Mo", "Mo", "Mo", "Si", "Mo", "Mo", "Mo", "Mo", "Si", "Si", "Si", "Mo", "Mo", "Mo", "Mo", "Si", "Si", "Mo", "Mo", "Si", "Si", "Mo", "Mo", "Mo", "Mo", "Mo", "Mo", "Mo", "Mo", "Mo", "Mo", "Mo", "Mo", "Mo", "Mo", "Mo", "Mo", "Mo", "Mo", "Si", "Si", "Si", "Si", "Mo", "Mo", "Mo", "Mo", "Si", "Si", "Si", "Si", "Mo", "Mo", "Mo", "Mo", "Mo", "Mo", "Mo", "Mo", "Mo", "Mo", "Mo", "Mo", "Mo", "Mo", "Mo", "Mo", "Mo", "Mo", "Mo", "Mo", "Si", "Si", "Si", "Si", "Mo", "Mo", "Mo", "Mo"], "cartesian_positions_angstrom": [[0.257, 8.43, -17.022], [0.24, 2.841, -17.017], [-4.235, 5.079, -17.015], [-4.219, 10.667, -17.003], [2.502, 7.302, -17.0], [-1.984, 6.755, -17.014], [-6.482, 6.203, -17.0], [-4.217, 2.292, -16.991], [-2.003, 3.968, -16.992], [-1.972, 9.541, -16.964], [-6.456, 8.987, -16.89], [-8.689, 4.524, -16.882], [-4.196, 7.883, -15.549], [-1.997, 1.209, -15.533], [0.216, 5.614, -15.544], [-6.446, 3.366, -15.531], [1.384, 7.85, -14.74], [-5.379, 5.655, -14.736], [-2.595, 5.683, -14.707], [-1.374, 7.811, -14.694], [-0.914, 3.428, -14.684], [-0.229, 10.077, -14.676], [-3.739, 3.434, -14.664], [-3.053, 10.064, -14.635], [-5.8, 10.115, -14.545], [-4.708, 12.241, -14.53], [-7.131, 7.864, -14.538], [-8.204, 5.726, -14.521], [2.964, 9.582, -12.862], [-4.938, 8.017, -12.868], [0.961, 5.507, -12.862], [-6.961, 3.902, -12.839], [-1.654, 9.347, -12.374], [-2.371, 4.27, -12.311], [-4.927, 11.003, -11.89], [1.092, 2.451, -11.879], [-2.272, 2.194, -10.158], [-2.207, 6.691, -10.477], [-4.708, 6.661, -9.37], [0.292, 6.776, -9.384], [0.285, 2.278, -9.223], [-0.334, 11.156, -9.327], [-4.267, 11.097, -9.28], [-4.481, 4.455, -7.878], [-4.483, 8.85, -7.885], [0.004, -0.125, -7.844], [0.018, 4.674, -7.812], [-0.019, 8.943, -7.86], [-6.702, 4.468, -6.376], [2.234, 4.468, -6.376], [2.234, 8.936, -6.376], [-2.234, 4.468, -6.376], [-2.234, 8.936, -6.376], [-2.234, 11.169, -4.653], [-6.702, 6.702, -4.653], [2.234, 6.702, -4.653], [-2.234, 2.234, -4.653], [-2.234, 6.702, -4.653], [0.0, 11.169, -2.929], [-4.468, 6.702, -2.929], [-4.468, 11.169, -2.929], [0.0, 2.234, -2.929], [0.0, 6.702, -2.929], [-4.468, 4.468, -1.464], [-4.468, 8.936, -1.464], [0.0, 0.0, -1.464], [0.0, 4.468, -1.464], [0.0, 8.936, -1.464], [-6.702, 4.468, 0.0], [2.234, 4.468, 0.0], [2.234, 8.936, 0.0], [-2.234, 4.468, 0.0], [-2.234, 8.936, 0.0], [-2.234, 11.169, 1.724], [-6.702, 6.702, 1.724], [2.234, 6.702, 1.724], [-2.234, 2.234, 1.724], [-2.234, 6.702, 1.724], [0.0, 11.169, 3.447], [-4.468, 6.702, 3.447], [-4.468, 11.169, 3.447], [0.0, 2.234, 3.447], [0.0, 6.702, 3.447], [-4.468, 4.468, 4.912], [-4.468, 8.936, 4.912], [0.0, 0.0, 4.912], [0.0, 4.468, 4.912], [0.0, 8.936, 4.912], [-6.702, 4.468, 6.376], [2.234, 4.468, 6.376], [2.234, 8.936, 6.376], [-2.234, 4.468, 6.376], [-2.234, 8.936, 6.376], [-2.159, 11.161, 8.168], [-6.848, 6.712, 8.015], [2.294, 6.7, 8.106], [-2.371, 2.262, 8.163], [-2.097, 6.685, 8.059], [-0.058, 1.965, 9.764], [0.043, 6.842, 9.837], [-4.397, 11.335, 9.845], [-4.515, 6.584, 9.664], [-4.413, 2.356, 10.306], [-0.163, 4.403, 10.286], [-4.538, 8.936, 10.592], [-5.283, 4.593, 11.311], [-7.621, 4.675, 12.784], [-5.744, 9.191, 12.922], [-1.011, 4.151, 12.942], [1.26, 8.449, 12.978], [-3.144, 2.263, 13.006], [-2.187, 10.157, 13.617], [-4.292, 5.844, 13.635], [3.572, 7.467, 13.684], [1.144, 2.833, 13.745], [-3.109, 12.149, 15.278], [-6.487, 5.404, 15.312], [-4.318, 9.892, 15.316], [-5.426, 7.709, 15.32], [-4.764, 3.149, 15.43], [-1.988, 3.119, 15.446], [1.404, 9.896, 15.446], [-0.856, 5.446, 15.476], [0.232, 7.594, 15.472], [-2.539, 7.642, 15.469], [-0.359, 0.96, 15.483], [1.822, 5.45, 15.499], [-1.457, 9.887, 16.289], [-3.69, 5.398, 16.305], [3.009, 7.645, 16.39], [0.772, 3.194, 16.409], [-3.686, 11.004, 17.668], [-5.92, 6.537, 17.687], [-5.956, 3.754, 17.714], [-3.729, 8.228, 17.726], [0.758, 8.774, 17.737], [-1.471, 4.311, 17.742], [-8.167, 4.865, 17.757], [-3.71, 2.636, 17.758], [-1.477, 1.515, 17.767], [-5.95, 9.333, 17.775], [-1.482, 7.1, 17.793], [0.748, 5.989, 17.798], [-1.486, 9.898, 18.848], [3.015, 7.65, 18.856], [-3.719, 5.427, 18.852], [0.776, 3.179, 18.874], [1.315, 9.888, 20.138], [-3.15, 12.119, 20.118], [-0.922, 5.42, 20.148], [-5.386, 7.652, 20.124], [-2.034, 3.192, 20.14], [-6.497, 5.424, 20.121], [0.2, 7.662, 20.145], [-4.265, 9.895, 20.119], [-4.833, 3.195, 20.133], [-0.354, 0.955, 20.15], [-2.606, 7.668, 20.142], [1.879, 5.426, 20.162], [-1.474, 9.894, 21.314], [2.995, 7.659, 21.337], [-3.71, 5.422, 21.318], [0.759, 3.187, 21.342], [0.757, 8.779, 22.548], [-3.707, 11.01, 22.532], [-1.479, 4.308, 22.55], [-5.942, 6.54, 22.536], [-5.944, 3.748, 22.535], [-1.476, 1.514, 22.549], [-3.712, 8.217, 22.536], [0.754, 5.983, 22.55], [-3.709, 2.63, 22.542], [-8.177, 4.864, 22.54], [-1.478, 7.1, 22.545], [-5.944, 9.332, 22.542], [-1.477, 9.892, 23.757], [2.992, 7.658, 23.763], [-3.712, 5.423, 23.76], [0.757, 3.188, 23.77], [1.318, 9.883, 24.961], [-3.153, 12.121, 24.937], [-0.925, 5.418, 24.959], [-5.391, 7.653, 24.94], [-2.028, 3.189, 24.962], [-6.501, 5.424, 24.943], [0.197, 7.662, 24.958], [-4.272, 9.894, 24.936], [-4.821, 3.188, 24.931], [-0.345, 0.95, 24.946], [-2.606, 7.665, 24.934], [1.869, 5.428, 24.937], [-1.454, 9.88, 26.214], [2.97, 7.667, 26.225], [-3.692, 5.411, 26.22], [0.736, 3.196, 26.233]]}, "structure_relaxed_in_r2scan": {"lattice_angstrom": [[4.468, 8.936, 0.0], [-8.936, 4.468, 0.0], [-1.717, 4.256, 44.314]], "species": ["Mo", "Mo", "Mo", "Mo", "Mo", "Si", "Mo", "Si", "Mo", "Mo", "Si", "Si", "Mo", "Mo", "Mo", "Mo", "Si", "Si", "Mo", "Mo", "Si", "Mo", "Mo", "Si", "Mo", "Mo", "Mo", "Mo", "Te", "Te", "Te", "Te", "Te", "Te", "Cd", "Cd", "Cd", "Cd", "Te", "Te", "Te", "Te", "Te", "Zn", "Zn", "Zn", "Zn", "Zn", "Te", "Te", "Te", "Te", "Te", "Cd", "Cd", "Cd", "Cd", "Cd", "Te", "Te", "Te", "Te", "Te", "Zn", "Zn", "Zn", "Zn", "Zn", "Te", "Te", "Te", "Te", "Te", "Cd", "Cd", "Cd", "Cd", "Cd", "Te", "Te", "Te", "Te", "Te", "Zn", "Zn", "Zn", "Zn", "Zn", "Te", "Te", "Te", "Te", "Te", "Cd", "Cd", "Cd", "Cd", "Cd", "Te", "Te", "Te", "Te", "Te", "Zn", "Zn", "Zn", "Te", "Te", "Te", "Te", "Zn", "Te", "Te", "Zn", "Zn", "Mo", "Mo", "Mo", "Mo", "Si", "Mo", "Mo", "Mo", "Mo", "Si", "Si", "Si", "Mo", "Mo", "Mo", "Mo", "Si", "Si", "Mo", "Mo", "Si", "Si", "Mo", "Mo", "Mo", "Mo", "Mo", "Mo", "Mo", "Mo", "Mo", "Mo", "Mo", "Mo", "Mo", "Mo", "Mo", "Mo", "Mo", "Mo", "Si", "Si", "Si", "Si", "Mo", "Mo", "Mo", "Mo", "Si", "Si", "Si", "Si", "Mo", "Mo", "Mo", "Mo", "Mo", "Mo", "Mo", "Mo", "Mo", "Mo", "Mo", "Mo", "Mo", "Mo", "Mo", "Mo", "Mo", "Mo", "Mo", "Mo", "Si", "Si", "Si", "Si", "Mo", "Mo", "Mo", "Mo"], "cartesian_positions_angstrom": [[0.25, 8.425, -17.048], [0.247, 2.833, -17.022], [-4.226, 5.076, -17.042], [-4.225, 10.661, -17.008], [2.488, 7.306, -17.013], [-1.991, 6.75, -17.033], [-6.463, 6.192, -17.009], [-4.224, 2.284, -17.01], [-1.997, 3.958, -17.024], [-1.983, 9.539, -16.994], [-6.46, 8.982, -16.926], [-8.692, 4.516, -16.918], [-4.257, 7.895, -15.579], [-1.957, 1.168, -15.577], [0.27, 5.597, -15.583], [-6.496, 3.393, -15.578], [1.342, 7.863, -14.782], [-5.321, 5.626, -14.769], [-2.586, 5.688, -14.757], [-1.379, 7.79, -14.75], [-0.923, 3.428, -14.747], [-0.212, 10.093, -14.722], [-3.758, 3.414, -14.715], [-3.056, 10.064, -14.691], [-5.798, 10.133, -14.549], [-4.724, 12.23, -14.527], [-7.137, 7.844, -14.546], [-8.202, 5.744, -14.528], [2.945, 9.588, -12.866], [-4.948, 8.034, -12.862], [0.931, 5.495, -12.876], [-6.947, 3.908, -12.853], [-1.629, 9.323, -12.444], [-2.457, 4.274, -12.346], [-5.115, 11.061, -11.845], [1.153, 2.422, -11.86], [-2.268, 2.248, -10.08], [-2.194, 6.705, -10.432], [-4.696, 6.653, -9.351], [0.314, 6.789, -9.374], [0.291, 2.279, -9.219], [-0.35, 11.16, -9.343], [-4.2, 11.097, -9.291], [-4.474, 4.437, -7.871], [-4.479, 8.858, -7.88], [0.002, -0.14, -7.836], [0.017, 4.689, -7.807], [-0.023, 8.966, -7.858], [-6.702, 4.468, -6.376], [2.234, 4.468, -6.376], [2.234, 8.936, -6.376], [-2.234, 4.468, -6.376], [-2.234, 8.936, -6.376], [-2.234, 11.169, -4.653], [-6.702, 6.702, -4.653], [2.234, 6.702, -4.653], [-2.234, 2.234, -4.653], [-2.234, 6.702, -4.653], [0.0, 11.169, -2.929], [-4.468, 6.702, -2.929], [-4.468, 11.169, -2.929], [0.0, 2.234, -2.929], [0.0, 6.702, -2.929], [-4.468, 4.468, -1.464], [-4.468, 8.936, -1.464], [0.0, 0.0, -1.464], [0.0, 4.468, -1.464], [0.0, 8.936, -1.464], [-6.702, 4.468, 0.0], [2.234, 4.468, 0.0], [2.234, 8.936, 0.0], [-2.234, 4.468, 0.0], [-2.234, 8.936, 0.0], [-2.234, 11.169, 1.724], [-6.702, 6.702, 1.724], [2.234, 6.702, 1.724], [-2.234, 2.234, 1.724], [-2.234, 6.702, 1.724], [0.0, 11.169, 3.447], [-4.468, 6.702, 3.447], [-4.468, 11.169, 3.447], [0.0, 2.234, 3.447], [0.0, 6.702, 3.447], [-4.468, 4.468, 4.912], [-4.468, 8.936, 4.912], [0.0, 0.0, 4.912], [0.0, 4.468, 4.912], [0.0, 8.936, 4.912], [-6.702, 4.468, 6.376], [2.234, 4.468, 6.376], [2.234, 8.936, 6.376], [-2.234, 4.468, 6.376], [-2.234, 8.936, 6.376], [-2.165, 11.162, 8.171], [-6.816, 6.712, 8.02], [2.285, 6.696, 8.106], [-2.392, 2.27, 8.168], [-2.101, 6.687, 8.042], [-0.054, 1.986, 9.742], [0.028, 6.872, 9.831], [-4.405, 11.316, 9.842], [-4.496, 6.601, 9.685], [-4.418, 2.361, 10.294], [-0.138, 4.425, 10.244], [-4.546, 8.934, 10.69], [-5.28, 4.602, 11.293], [-7.621, 4.665, 12.754], [-5.886, 9.227, 12.94], [-1.027, 4.124, 12.946], [1.282, 8.434, 12.991], [-2.976, 2.187, 12.994], [-2.24, 10.073, 13.615], [-4.305, 5.871, 13.639], [3.606, 7.538, 13.698], [1.096, 2.77, 13.75], [-3.092, 12.144, 15.28], [-6.514, 5.384, 15.326], [-4.375, 9.888, 15.309], [-5.452, 7.717, 15.328], [-4.751, 3.158, 15.442], [-2.015, 3.11, 15.481], [1.385, 9.919, 15.482], [-0.867, 5.478, 15.509], [0.188, 7.578, 15.503], [-2.535, 7.637, 15.483], [-0.353, 0.95, 15.53], [1.816, 5.444, 15.532], [-1.459, 9.904, 16.283], [-3.697, 5.409, 16.311], [2.994, 7.653, 16.388], [0.753, 3.195, 16.412], [-3.683, 10.991, 17.665], [-5.916, 6.526, 17.689], [-5.964, 3.746, 17.722], [-3.734, 8.227, 17.731], [0.758, 8.766, 17.749], [-1.473, 4.31, 17.753], [-8.169, 4.858, 17.779], [-3.711, 2.629, 17.791], [-1.481, 1.516, 17.807], [-5.948, 9.33, 17.795], [-1.484, 7.102, 17.823], [0.747, 5.987, 17.841], [-1.481, 9.888, 18.837], [3.018, 7.646, 18.839], [-3.714, 5.424, 18.842], [0.777, 3.17, 18.855], [1.32, 9.878, 20.16], [-3.145, 12.117, 20.122], [-0.918, 5.409, 20.172], [-5.381, 7.653, 20.129], [-2.026, 3.193, 20.162], [-6.493, 5.414, 20.123], [0.209, 7.664, 20.167], [-4.262, 9.886, 20.126], [-4.826, 3.186, 20.141], [-0.352, 0.95, 20.161], [-2.6, 7.657, 20.152], [1.881, 5.42, 20.172], [-1.479, 9.892, 21.302], [3.008, 7.65, 21.329], [-3.714, 5.421, 21.31], [0.769, 3.18, 21.336], [0.76, 8.773, 22.553], [-3.7, 11.002, 22.526], [-1.478, 4.304, 22.555], [-5.934, 6.532, 22.526], [-5.941, 3.744, 22.534], [-1.47, 1.509, 22.545], [-3.708, 8.215, 22.53], [0.76, 5.979, 22.549], [-3.703, 2.624, 22.543], [-8.166, 4.857, 22.53], [-1.473, 7.098, 22.545], [-5.934, 9.326, 22.536], [-1.463, 9.89, 23.751], [2.991, 7.656, 23.754], [-3.704, 5.409, 23.755], [0.759, 3.188, 23.76], [1.323, 9.884, 24.951], [-3.152, 12.118, 24.916], [-0.915, 5.416, 24.95], [-5.387, 7.647, 24.918], [-2.025, 3.186, 24.95], [-6.496, 5.427, 24.92], [0.206, 7.655, 24.95], [-4.262, 9.894, 24.914], [-4.82, 3.185, 24.922], [-0.345, 0.948, 24.934], [-2.596, 7.656, 24.924], [1.879, 5.419, 24.921], [-1.46, 9.878, 26.215], [2.979, 7.664, 26.229], [-3.692, 5.418, 26.225], [0.745, 3.19, 26.234]]}}], "notes_on_the_results": {"notes": ["in cell 1 the two interfaces together are rich in the semiconductor's anions, as the search could choose among a face's endings and add atoms; a real contact with fewer to draw on could have another barrier", "the search could add or remove atoms at the chemical potentials given, as if from a reservoir, and the interface energy includes what that gained; had the two crystals been their only source, with pure elements left over or the alloy's proportions shifted, the same cells would give 2.15 J/m², or less if those elements reacted in turn", "along (001) this ordered alloy is a stack of pure planes, and the search tried only three of each face's four endings, so which parent compound's layer meets the contact, and a surplus of up to a plane, may come from that limit or from only a slight preference"]}, "run_times": ["structure search with the learned potential PET-MAD (195 atoms): 1,099 s on 16 vCPUs (AMD EPYC).", "r²SCAN relaxation in our DFT code (195 atoms): 517 s on 60 vCPUs (Intel Xeon).", "r²SCAN single point in our DFT code (195 atoms): 2,239 s on 60 vCPUs (Intel Xeon)."]}